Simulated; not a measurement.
{"formula": "K2TlScF6", "space_group": "R-3", "property": "effective masses", "method": {"name": "r²SCAN without spin–orbit coupling or phonons, as the bare bands' conductivity masses, averaged over each edge's carriers at 300 K", "program": "The DFT code and BoltzTraP2 26.3.1", "known_error": "Without spin–orbit coupling, masses in compounds of Tl, Pb, Bi, Po or At can be far off, and in our tests on two lead chalcogenides were about four times the measured ones or more."}, "notes": ["A carrier's mass is the harmonic mean over directions.", "The distance to the next band is the least at one k-point, among the states within 0.1 eV of the edge.", "Spin–orbit coupling on its heavy atoms can change the masses markedly.", "Coordinates of k are in the reciprocal axes of the conventional cell.", "The remaining notes are on the crystal's structure and ground state.", "The gap of a halide in r²SCAN is typically 25 to 35% too narrow, by our tests.", "With spin–orbit coupling a gap in r²SCAN is usually too narrow, so it needn't be nearer the real one than the gap without."], "values": {"electron_mass_mₑ": 1.4, "electron_masses_by_direction_mₑ": {"in the ab plane": 1.2, "along c": 2.2}, "electron_density_of_states_mass_mₑ": 1.4, "effective_density_of_conduction_states_at_300_K_per_cm3": 4.3e+19, "conduction_bottom_at": "zone-boundary point k = (0, 0, 1.5)", "distance_to_the_next_conduction_band_eV": 0.95, "hole_mass_mₑ": 2.4, "hole_masses_by_direction_mₑ": {"in the ab plane": 2.3, "along c": 2.6}, "hole_density_of_states_mass_mₑ": 5.1, "effective_density_of_valence_states_at_300_K_per_cm3": 2.9e+20, "valence_top_at": "zone-boundary point k = (0.5, 0, 0.5)", "distance_to_the_next_valence_band_eV": 1.55}, "structure": {"cell": {"a": 6.513, "c": 15.04}, "sites": [["K", "6c", 0, 0, 0.2678], ["Tl", "3a", 0, 0, 0], ["Sc", "3b", 0, 0, 0.5], ["F", "18f", 0.0254, 0.263, 0.579]], "relaxed_in": "r²SCAN", "starting_structure": "a calculated one from the Alexandria database"}, "ground_state": {"method": "r²SCAN", "program": "dft", "energy_above_hull_meV_per_atom": 23, "magnetic_order": "none"}, "notes_on_the_results": {"notes": ["The valence band comes within 0.02 eV of its top at the zone-boundary point k = (0, 0, 1.5) too."]}, "run_times": {"this_property": ["r²SCAN single point with band energies, 2 runs (10 atoms, 4×4×4 k-mesh): 6 s (bands at 60 k-points) and 12 s (bands at 55 k-points) on 4 vCPUs.", "r²SCAN single point with band energies, 3 runs (10 atoms, 4×4×4 k-mesh): from 5 s (bands at 283 k-points) to 10 s (bands at 320 k-points) on 16 vCPUs, summing to 24 s.", "BoltzTraP2, band interpolation and Boltzmann transport (10 atoms, 2 bands, 362 irreducible k-points): 4 s on 4 vCPUs (AMD EPYC).", "Together these used 7.9 vCPU-minutes."]}}